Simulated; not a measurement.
{"subject": "A step of wet etching: the Si–Si bond of SiH₂(OH)–SiH₂BH₃⁻, attacked in water by H₂O₂, as an oxidant, with 3 further water molecules", "context": "The cluster is a free molecule that stands for one site of boron-doped silicon, with no lattice to hold it. The etchant is met in peroxide baths. Clusters and etchants are crossed systematically, so this needn't be a workable etch, and one step's rate isn't a film's etch rate.", "cluster_smiles": "[BH3-][SiH2:2][SiH2:1]O", "etchant_smiles": "[OH:3][OH:4]", "numbered_atoms": "1 is the centre, 2 leaves it, and 3 or an atom like it attacks, and parts from 4. Protons on N, O, S and halogens are free to move, so the names are of the starting forms.", "total_charge": -1, "method": {"search": "A learned potential (OrbMol-v2), with a correction for the solvent that we fitted to DFT, searched at random for the complexes, intermediates and saddles, with protons passing directly or by way of the other molecules. It kept only paths on which the named etchant breaks the named bond, though a water may bind the centre too, and which leave the cluster's other bonds whole. So an attack by another of the molecules, on another bond or on a capping group may be faster. Most of that search ran on a quicker network that we taught to copy the potential, which then refined the lowest. All structures are closed shells, so no path by way of radicals, or of the solid's own electrons and holes, was searched.", "structures_and_vibrations": "B3LYP-D4 in PySCF, in a C-PCM continuum of water with SMD's radii (but at least 2 Å for metals), then converged the lowest candidates, followed each saddle downhill to both its ends by relaxations in short steps, and gave the vibrations, by differences of its forces. Its basis is def2-SVP on H to F, and def2-TZVP on heavier atoms without the main groups' f functions, with diffuse functions on N, chalcogens and halogens. Every structure, vibration and energy here is from DFT or beyond. ", "energies": "Final energies are single points by PySCF, in the def2-TZVPD basis with density fitting, in SMD's continuum of water at 25 °C, with SMD18's radii for Br and I and at least 2 Å for each metal. Elements past Kr have def2's scalar-relativistic core potentials, and there is no other relativity, no spin–orbit coupling and no counterpoise correction. The second continuum is C-PCM, with 1.2 times the van der Waals radii (1.32 Å for H, and at least 2.4 Å for metals) and no surface tensions. The values in a vacuum are on the same structures. There most ions with two or more negative charges don't bind their last electrons, which only the basis holds in. CCSD(T) is a composite estimate of its basis limit in a vacuum, with ωB97M-V's solvation energy added: Hartree–Fock in quadruple zeta, MP2's correlation extrapolated from triple and quadruple zeta (both by PySCF), and Psi4's DLPNO-CCSD(T) less its local MP2 in triple zeta, with its normal cut-offs, but for a tight one on pairs and looser ones on triples. The bases are jun-cc-pV(n+d)Z for H, B to F and Al to Cl, cc-pwCVnZ for the d block, and aug-cc-pwCVnZ less its highest diffuse shell for the heavier p block, with core potentials from Cu on. The d block's outer cores and the heavier p block's d shells are correlated, and other cores are frozen. On 14 small reactions of ours, the local approximation was 0.014 eV (0.6% of their mean size) from canonical CCSD(T) on average, and at most 0.04 eV (3%), and bound every complex a little too weakly.", "charges_and_bond_orders": "Charges, Wiberg's bond orders (both in intrinsic atomic orbitals) and frontier levels are ωB97M-V's in SMD. Atoms are numbered by their lines in that point's own structure, and angles are in degrees.", "free_energies": "A free energy adds to each method's energy the zero-point and thermal terms of a rigid rotor and harmonic oscillator, with Grimme's free-rotor entropy for soft modes, at 1 mol/L. Each state is the lowest arrangement that was found for it, with no symmetry number or entropy of conformers, so values are for one bond. Changes of conformer and of hydrogen bonds, the moves of protons away from an intermediate's centre or within the reactants' and products' complexes, and a metal's uptake of water are all taken to be fast.", "barriers_and_rates": "The barrier is the largest rise in free energy along the path, from the separate reactants, their complex, or any intermediate that is reached before that rise's top. B3LYP-D4, with estimated thermal terms, judges which minima off the path are so reached. But where such a minimum seemed deep enough to raise the barrier, and its way in lay within about 30 kJ/mol of that top, ωB97M-V at 25 °C settles it for all methods. Every method's barrier is along the path that is lowest by ωB97M-V, which needn't be its own lowest. Rates are Eyring's, with no tunnelling or recrossing. The continuum is that of pure water at 25 °C at every temperature, which is a rough stand-in for a hot or concentrated bath, and its own entropy is counted in the energy. Bringing molecules together costs a gas's entropy here, so a barrier from the separate reactants probably grows too fast with temperature, by roughly 15 kJ/mol in 100 K, and these rates give no reliable activation energy."}, "known_errors": "These calculations missed their check against measurements, in every method. On 31 measured rates of molecules in water, ωB97M-V's barriers are 13 kJ/mol (17%) off on average, which is over a hundredfold in rate. It orders 49 of 53 clearly different pairs of molecules' rates rightly, but its differences are about as far off as the measured ones are large. Against 19 etch rates of Si, Ge and their compounds, each taken as one site's barrier, it's 27 kJ/mol (30%) off, and orders only 16 of 21 clear pairs rightly, so it doesn't predict selectivities. Its 22 activation energies are 30 kJ/mol (51%) too low on average. No molecule tested an oxidation, fluoride's attack on Si, or any bond of Si or Ge but Si–O, and nothing tested HfO₂, ZrO₂, a low-k film or any III–V compound but AlN. For Si–Si and Si–H bonds, ωB97M-V's barriers are 4 kJ/mol (5%) off on average against five etch rates of silicon, in baths with no oxidant. In our oxidations by peroxides, ωB97M-V is on average 14 kJ/mol (about 12% of the barrier) above CCSD(T) at 100 highest saddles whose O–O is over 1.7 Å, by up to 49, but on average level with it at 292 shorter ones. So a barrier with a long O–O is probably too high, and its choice between two mechanisms with unlike O–O lengths is unreliable. The products' complex is the lowest oxidised form that was found, which may lie further steps beyond the last saddle. In our own tests, three new searches in place of the one, with an earlier and less thorough way of following them up, moved 102 barriers by 4 kJ/mol (6%) on average, 13 of them by over 10, and by at most 26. Converging and vibrating the structures again in a triple-zeta basis on every atom moved 21 smaller cases' barriers by 1.2 kJ/mol (1.4%) on average, and by at most 4. The forces leave out the grid's response. Adding it, on a finer grid, moved 34 structures' free energies by 0.3 kJ/mol on average (0.4% of a typical barrier), and by at most 3.", "separate_reactants": {"about": "The zero of every level is the cluster alone at 1 mol/L, and the etchant together with its waters at 1 mol/L, each in the continuum.", "cluster": {"centre": "Si3", "centre's_charge": 0.82, "centre's_neighbours": [{"atoms": "Si3–Si2", "group": "SiH₂(B), which leaves", "length_ang": 2.347, "bond_order": 0.97, "charge": 0.3}, {"atoms": "Si3–O4", "group": "OH", "length_ang": 1.688, "bond_order": 0.72, "charge": -0.92, "hydrogen_bonds_accepted": 0, "angle_from_the_leaving_atom": 109}, {"atoms": "Si3–H10", "group": "H", "length_ang": 1.498, "bond_order": 0.9, "charge": -0.2, "angle_from_the_leaving_atom": 112}, {"atoms": "Si3–H11", "group": "H", "length_ang": 1.491, "bond_order": 0.92, "charge": -0.17, "angle_from_the_leaving_atom": 118}], "highest_filled_eV": -8.47, "lowest_empty_eV": 0.913, "imaginary_modes_counted_as_real_per_cm": ["18i"]}, "etchant_with_its_waters": {"molecules": "H₂O₂ + 3 H₂O", "highest_filled_eV": -10.452}}, "mechanism": "oxidation in several steps", "lowest_path_found": [{"point": "the reactants' complex", "molecules": "BSi₂H₈O⁻ + H₂O₂ + 3 H₂O", "free_energy_at_25_C_kJ_per_mol": {"ωB97M-V": 21.4, "PBE0-D3(BJ)": 15.8, "r²SCAN-D4": 13.6, "LC-ωPBE-D3(BJ)": 24.5, "CCSD(T)": 24.1, "ωB97M-V in C-PCM": 17.6}, "energy_without_thermal_terms_by_ωB97M-V_kJ_per_mol": -43.9, "centre": "Si3", "centre's_charge": 0.81, "centre's_neighbours": [{"atoms": "Si3–Si2", "group": "SiH₂(B), which leaves", "length_ang": 2.354, "bond_order": 0.97, "charge": 0.3}, {"atoms": "Si3–O4", "group": "OH", "length_ang": 1.685, "bond_order": 0.72, "charge": -0.9, "hydrogen_bonds_accepted": 1, "angle_from_the_leaving_atom": 113}, {"atoms": "Si3–H15", "group": "H", "length_ang": 1.495, "bond_order": 0.91, "charge": -0.18, "angle_from_the_leaving_atom": 114}, {"atoms": "Si3–H16", "group": "H", "length_ang": 1.492, "bond_order": 0.92, "charge": -0.18, "angle_from_the_leaving_atom": 112}]}, {"point": "saddle 1", "what": "Between the two ends of its descents, Si3–O6 forms, H20 moves from O9 to O7, H21 moves from O7 to O4 and H24 moves from O6 to O9.", "unstable_mode_per_cm": "567i", "that_mode_mostly_changes": ["O4–H21", "O7–H21"], "free_energy_at_25_C_kJ_per_mol": {"ωB97M-V": 107.5, "PBE0-D3(BJ)": 99.0, "r²SCAN-D4": 88.8, "LC-ωPBE-D3(BJ)": 106.1, "CCSD(T)": 117.5, "ωB97M-V in C-PCM": 111.6}, "energy_without_thermal_terms_by_ωB97M-V_kJ_per_mol": 50.4, "centre": "Si3", "centre's_charge": 0.82, "centre's_neighbours": [{"atoms": "Si3–Si2", "group": "SiH₂(B), which leaves", "length_ang": 2.363, "bond_order": 0.95, "charge": 0.28}, {"atoms": "Si3–O4", "group": "OH", "length_ang": 1.794, "bond_order": 0.54, "charge": -0.77, "hydrogen_bonds_accepted": 1, "angle_from_the_leaving_atom": 119}, {"atoms": "Si3–O6", "group": "O(O)", "length_ang": 1.946, "bond_order": 0.36, "charge": -0.51, "hydrogen_bonds_accepted": 2, "angle_from_the_leaving_atom": 94}, {"atoms": "Si3–H15", "group": "H", "length_ang": 1.547, "bond_order": 0.81, "charge": -0.27, "angle_from_the_leaving_atom": 98}, {"atoms": "Si3–H16", "group": "H", "length_ang": 1.497, "bond_order": 0.89, "charge": -0.2, "angle_from_the_leaving_atom": 119}], "other_changing_bonds": [{"atoms": "O4–H21", "length_ang": 1.223, "bond_order": 0.4}, {"atoms": "O7–H20", "length_ang": 1.024, "bond_order": 0.66}, {"atoms": "O7–H21", "length_ang": 1.194, "bond_order": 0.43}, {"atoms": "O9–H20", "length_ang": 1.56, "bond_order": 0.18}]}, {"point": "intermediate 1", "what": "an adduct", "molecules": "BSi₂H₁₀O₃⁻ + 3 H₂O", "free_energy_at_25_C_kJ_per_mol": {"ωB97M-V": 96.6, "PBE0-D3(BJ)": 95.2, "r²SCAN-D4": 81.5, "LC-ωPBE-D3(BJ)": 105.3, "CCSD(T)": 102.4, "ωB97M-V in C-PCM": 95.4}, "energy_without_thermal_terms_by_ωB97M-V_kJ_per_mol": 37.4, "centre": "Si3", "centre's_charge": 0.87, "centre's_neighbours": [{"atoms": "Si3–Si2", "group": "SiH₂(B), which leaves", "length_ang": 2.367, "bond_order": 0.91, "charge": 0.29}, {"atoms": "Si3–O4", "group": "OH₂", "length_ang": 1.832, "bond_order": 0.49, "charge": -0.71, "hydrogen_bonds_accepted": 0, "angle_from_the_leaving_atom": 115}, {"atoms": "Si3–O5", "group": "O(O)", "length_ang": 1.823, "bond_order": 0.47, "charge": -0.59, "hydrogen_bonds_accepted": 0, "angle_from_the_leaving_atom": 86}, {"atoms": "Si3–H15", "group": "H", "length_ang": 1.501, "bond_order": 0.88, "charge": -0.2, "angle_from_the_leaving_atom": 131}, {"atoms": "Si3–H16", "group": "H", "length_ang": 1.552, "bond_order": 0.77, "charge": -0.3, "angle_from_the_leaving_atom": 95}]}, {"point": "saddle 2", "what": "Between the two ends of its descents, Si2–O5 forms, Si3–Si2 breaks, O5–O6 breaks, H18 moves from O4 to O7, H21 moves from O7 to O8 and H23 moves from O8 to O6.", "unstable_mode_per_cm": "490i", "that_mode_mostly_changes": ["O5–O6", "Si2–O5"], "free_energy_at_25_C_kJ_per_mol": {"ωB97M-V": 124.4, "PBE0-D3(BJ)": 110.0, "r²SCAN-D4": 74.8, "LC-ωPBE-D3(BJ)": 146.0, "CCSD(T)": 120.8, "ωB97M-V in C-PCM": 122.5}, "energy_without_thermal_terms_by_ωB97M-V_kJ_per_mol": 66.7, "centre": "Si3", "centre's_charge": 0.95, "centre's_neighbours": [{"atoms": "Si3–Si2", "group": "SiH₂(B), which leaves", "length_ang": 2.422, "bond_order": 0.76, "charge": 0.33}, {"atoms": "Si3–O4", "group": "OH₂", "length_ang": 1.812, "bond_order": 0.5, "charge": -0.72, "hydrogen_bonds_accepted": 0, "angle_from_the_leaving_atom": 117}, {"atoms": "Si3–O5", "group": "O(O)", "length_ang": 1.738, "bond_order": 0.57, "charge": -0.61, "hydrogen_bonds_accepted": 0, "angle_from_the_leaving_atom": 77}, {"atoms": "Si3–H15", "group": "H", "length_ang": 1.496, "bond_order": 0.88, "charge": -0.2, "angle_from_the_leaving_atom": 133}, {"atoms": "Si3–H16", "group": "H", "length_ang": 1.54, "bond_order": 0.76, "charge": -0.28, "angle_from_the_leaving_atom": 89}], "other_changing_bonds": [{"atoms": "Si2–O5", "length_ang": 2.656, "bond_order": 0.14}, {"atoms": "O4–H18", "length_ang": 1.041, "bond_order": 0.62}, {"atoms": "O5–O6", "length_ang": 1.651, "bond_order": 0.78}, {"atoms": "O7–H18", "length_ang": 1.499, "bond_order": 0.21}]}, {"point": "the products' complex", "molecules": "BSi₂H₈O₂⁻ + 4 H₂O", "free_energy_at_25_C_kJ_per_mol": {"ωB97M-V": -517.4, "PBE0-D3(BJ)": -495.0, "r²SCAN-D4": -510.6, "LC-ωPBE-D3(BJ)": -504.1, "CCSD(T)": -520.3, "ωB97M-V in C-PCM": -523.4}, "energy_without_thermal_terms_by_ωB97M-V_kJ_per_mol": -585.3, "centre": "Si3", "centre's_charge": 1.36, "centre's_neighbours": [{"atoms": "Si3–Si2", "group": "SiH₂(B)(O), which leaves", "length_ang": 3.092, "bond_order": 0, "charge": 0.93}, {"atoms": "Si3–O4", "group": "OH", "length_ang": 1.641, "bond_order": 0.79, "charge": -0.94, "hydrogen_bonds_accepted": 0}, {"atoms": "Si3–O5", "group": "O(Si)", "length_ang": 1.642, "bond_order": 0.74, "charge": -1.01, "hydrogen_bonds_accepted": 1}, {"atoms": "Si3–H15", "group": "H", "length_ang": 1.481, "bond_order": 0.87, "charge": -0.21}, {"atoms": "Si3–H16", "group": "H", "length_ang": 1.48, "bond_order": 0.88, "charge": -0.2}]}], "barrier": {"at_25_C_kJ_per_mol": {"ωB97M-V": 124.4, "PBE0-D3(BJ)": 110.0, "r²SCAN-D4": 88.8, "LC-ωPBE-D3(BJ)": 146.0, "CCSD(T)": 120.8, "ωB97M-V in C-PCM": 122.5}, "range_over_the_methods_kJ_per_mol": 57.2, "that_range_as_percent_of_ωB97M-V's_barrier": 46, "by_ωB97M-V_it_runs": "from the separate reactants to saddle 2", "its_parts_by_ωB97M-V_kJ_per_mol": {"energy_in_a_vacuum": 30.3, "the_continuum": 36.4, "zero_point_energy": 3.1, "thermal_enthalpy": -2.8, "minus_T_times_entropy": 57.4}, "the_same_rise_by_the_structures'_B3LYP-D4_kJ_per_mol": 110.2}, "rates": [{"celsius": 25, "barrier_by_ωB97M-V_kJ_per_mol": 124.4, "log10_of_the_rate_per_second_with_1_mol_per_L_of_etchant": {"ωB97M-V": -9.0, "PBE0-D3(BJ)": -6.5, "r²SCAN-D4": -2.8, "LC-ωPBE-D3(BJ)": -12.8, "CCSD(T)": -8.4, "ωB97M-V in C-PCM": -8.7}, "log10_of_the_dilute_rate_constant_from_the_separate_reactants_by_ωB97M-V_L_per_mol_s": -9.0}, {"celsius": 80, "barrier_by_ωB97M-V_kJ_per_mol": 135.3, "log10_of_the_rate_per_second_with_1_mol_per_L_of_etchant": {"ωB97M-V": -7.1, "PBE0-D3(BJ)": -5.0, "r²SCAN-D4": -2.0, "LC-ωPBE-D3(BJ)": -10.3, "CCSD(T)": -6.6, "ωB97M-V in C-PCM": -6.9}}], "another_path": {"mechanism": "oxidation in several steps", "points": ["the reactants' complex", {"point": "saddle 3", "what": "Between the two ends of its descents, Si3–O6 forms, H20 moves from O9 to O7 and H24 moves from O6 to O9.", "unstable_mode_per_cm": "635i", "that_mode_mostly_changes": ["O9–H20", "O7–H20"], "free_energy_at_25_C_kJ_per_mol": {"ωB97M-V": 99.8, "PBE0-D3(BJ)": 88.7, "r²SCAN-D4": 77.6, "LC-ωPBE-D3(BJ)": 97.2, "CCSD(T)": 113.4, "ωB97M-V in C-PCM": 102.6}, "energy_without_thermal_terms_by_ωB97M-V_kJ_per_mol": 39.2, "note": "By ωB97M-V, with the thermal terms, it lies under a neighbouring minimum, and so is no barrier from that side.", "centre": "Si3", "centre's_charge": 0.81, "centre's_neighbours": [{"atoms": "Si3–Si2", "group": "SiH₂(B), which leaves", "length_ang": 2.372, "bond_order": 0.95, "charge": 0.28}, {"atoms": "Si3–O4", "group": "OH", "length_ang": 1.808, "bond_order": 0.52, "charge": -0.93, "hydrogen_bonds_accepted": 1, "angle_from_the_leaving_atom": 92}, {"atoms": "Si3–O6", "group": "O(O)", "length_ang": 1.991, "bond_order": 0.37, "charge": -0.53, "hydrogen_bonds_accepted": 1, "angle_from_the_leaving_atom": 94}, {"atoms": "Si3–H15", "group": "H", "length_ang": 1.498, "bond_order": 0.86, "charge": -0.21, "angle_from_the_leaving_atom": 126}, {"atoms": "Si3–H16", "group": "H", "length_ang": 1.494, "bond_order": 0.9, "charge": -0.19, "angle_from_the_leaving_atom": 117}], "other_changing_bonds": [{"atoms": "O6–H24", "length_ang": 1.481, "bond_order": 0.22}, {"atoms": "O7–H20", "length_ang": 1.189, "bond_order": 0.44}, {"atoms": "O9–H20", "length_ang": 1.237, "bond_order": 0.4}, {"atoms": "O9–H24", "length_ang": 1.049, "bond_order": 0.62}]}, {"point": "intermediate 2", "what": "an adduct", "molecules": "BSi₂H₉O₃²⁻ + H₃O⁺ + 2 H₂O", "free_energy_at_25_C_kJ_per_mol": {"ωB97M-V": 99.9, "PBE0-D3(BJ)": 90.3, "r²SCAN-D4": 76.8, "LC-ωPBE-D3(BJ)": 103.8, "CCSD(T)": 107.9, "ωB97M-V in C-PCM": 103.0}, "energy_without_thermal_terms_by_ωB97M-V_kJ_per_mol": 31.6, "centre": "Si3", "centre's_charge": 0.86, "centre's_neighbours": [{"atoms": "Si3–Si2", "group": "SiH₂(B), which leaves", "length_ang": 2.371, "bond_order": 0.92, "charge": 0.28}, {"atoms": "Si3–O4", "group": "OH", "length_ang": 1.761, "bond_order": 0.59, "charge": -0.84, "hydrogen_bonds_accepted": 1, "angle_from_the_leaving_atom": 125}, {"atoms": "Si3–O6", "group": "O(O)", "length_ang": 1.888, "bond_order": 0.41, "charge": -0.55, "hydrogen_bonds_accepted": 1, "angle_from_the_leaving_atom": 87}, {"atoms": "Si3–H15", "group": "H", "length_ang": 1.56, "bond_order": 0.77, "charge": -0.3, "angle_from_the_leaving_atom": 93}, {"atoms": "Si3–H16", "group": "H", "length_ang": 1.501, "bond_order": 0.87, "charge": -0.21, "angle_from_the_leaving_atom": 121}]}, {"point": "saddle 4", "what": "Between the two ends of its descents, H21 moves from O7 to O4.", "unstable_mode_per_cm": "483i", "that_mode_mostly_changes": ["O7–H21", "O4–H21"], "free_energy_at_25_C_kJ_per_mol": {"ωB97M-V": 105.7, "PBE0-D3(BJ)": 96.7, "r²SCAN-D4": 85.0, "LC-ωPBE-D3(BJ)": 107.2, "CCSD(T)": 115.8, "ωB97M-V in C-PCM": 100.2}, "energy_without_thermal_terms_by_ωB97M-V_kJ_per_mol": 46.9, "centre": "Si3", "centre's_charge": 0.85, "centre's_neighbours": [{"atoms": "Si3–Si2", "group": "SiH₂(B), which leaves", "length_ang": 2.363, "bond_order": 0.94, "charge": 0.28}, {"atoms": "Si3–O4", "group": "OH₂", "length_ang": 1.791, "bond_order": 0.54, "charge": -0.75, "hydrogen_bonds_accepted": 0, "angle_from_the_leaving_atom": 119}, {"atoms": "Si3–O6", "group": "O(O)", "length_ang": 1.903, "bond_order": 0.41, "charge": -0.55, "hydrogen_bonds_accepted": 1, "angle_from_the_leaving_atom": 95}, {"atoms": "Si3–H15", "group": "H", "length_ang": 1.55, "bond_order": 0.79, "charge": -0.29, "angle_from_the_leaving_atom": 98}, {"atoms": "Si3–H16", "group": "H", "length_ang": 1.504, "bond_order": 0.85, "charge": -0.2, "angle_from_the_leaving_atom": 121}], "other_changing_bonds": [{"atoms": "O4–H21", "length_ang": 1.184, "bond_order": 0.44}, {"atoms": "O7–H21", "length_ang": 1.226, "bond_order": 0.4}]}, "intermediate 1", "saddle 2", "the products' complex"], "barrier_at_25_C_kJ_per_mol": {"ωB97M-V": 124.4, "PBE0-D3(BJ)": 110.0, "r²SCAN-D4": 85.0, "LC-ωPBE-D3(BJ)": 146.0, "CCSD(T)": 120.8, "ωB97M-V in C-PCM": 122.5}}, "net_reaction": {"about": "That bond's reaction with the neutral reagent, between separate molecules in the continuum with no explicit water, each at 1 mol/L but for water, which is pure. The path's own products may differ from these, as by taking up water. Against eight measured equilibria, ωB97M-V's net reactions are 28 kJ/mol (109%) too favourable for the four in which HF replaces a borate's OH, and 6 (47%) off on average for the rest.", "smiles": "OO + [BH3-][SiH2][SiH2]O >> O + [BH3-][SiH2]O[SiH2]O", "free_energy_at_25_C_kJ_per_mol": {"ωB97M-V": -533.8, "PBE0-D3(BJ)": -506.8, "r²SCAN-D4": -521.6, "LC-ωPBE-D3(BJ)": -522.5, "CCSD(T)": -542.2, "ωB97M-V in C-PCM": -536.7}, "energy_without_thermal_terms_by_ωB97M-V_kJ_per_mol": -555.4}, "other_saddles_or_held_points": {"about": "These are the structures' own B3LYP-D4 energies, with no thermal terms, above the reactants' complex. None is on the paths above.", "list": [{"between": ["the reactants' complex", "the products' complex"], "is_a_saddle": true, "energy_kJ_per_mol": 88.6, "changing_bonds_ang": ["Si–Si 2.44", "Si–O 2.78", "Si–O 2.05", "O–O 1.68"]}, {"between": ["intermediate 2", "a side reaction's product"], "is_a_saddle": true, "energy_kJ_per_mol": 94.7, "changing_bonds_ang": ["O–H 1.26", "O–H 1.16"]}, {"between": ["the products' complex", "intermediate 2"], "is_a_saddle": true, "energy_kJ_per_mol": 100.3, "changing_bonds_ang": ["Si–Si 2.42", "Si–O 2.64", "O–O 1.62", "O–H 1.07", "O–H 1.43"]}]}, "starts_in_the_search": 7898, "series": ["SiH₂(OH) bound to a substituted Si, in which what changes is the group that leaves", "SiH₂(OH)–SiH₂BH₃⁻ with each etchant"], "structures_ang": {"the separate cluster": ["B 1.819 0.455 -0.061", "Si -0.033 0.964 0.572", "Si -1.610 -0.534 -0.311", "O -1.011 -2.109 -0.207", "H 2.673 1.171 0.474", "H 1.856 0.582 -1.291", "H 2.007 -0.731 0.244", "H -0.547 2.323 0.180", "H -0.265 0.930 2.059", "H -1.901 -0.240 -1.750", "H -2.943 -0.623 0.352", "H -0.045 -2.188 -0.261"], "the reactants' complex": ["B -0.507 1.873 -1.661", "Si 0.979 2.560 -0.475", "Si 1.302 1.437 1.569", "O 1.404 -0.234 1.378", "O -0.553 -1.902 2.077", "O -1.699 -1.028 2.133", "O 1.447 -1.129 -1.158", "O -2.223 -0.736 -0.497", "O -0.506 -2.959 -0.493", "H -1.552 1.852 -1.004", "H -0.636 2.624 -2.632", "H -0.248 0.734 -2.069", "H 2.351 2.576 -1.093", "H 0.809 3.980 -0.006", "H 2.530 1.870 2.305", "H 0.175 1.669 2.520", "H 1.493 -0.562 0.440", "H 0.203 -1.266 1.907", "H -1.921 -0.883 1.168", "H 0.918 -0.435 -1.597", "H 0.809 -1.869 -1.029", "H -1.763 0.047 -0.864", "H -1.695 -1.509 -0.783", "H -0.576 -3.917 -0.615", "H -0.539 -2.794 0.478"], "saddle 1": ["B -2.617 -1.001 0.527", "Si -1.104 -0.806 1.866", "Si 1.140 -0.574 1.164", "O 1.718 1.020 0.579", "O 0.198 -2.036 -0.976", "O 0.716 -0.712 -0.731", "O 0.440 2.629 -0.695", "O 2.761 -0.297 -2.461", "O -1.087 0.900 -1.809", "H -2.858 0.103 0.019", "H -3.632 -1.396 1.112", "H -2.345 -1.815 -0.369", "H -1.000 -1.948 2.849", "H -1.291 0.370 2.792", "H 1.763 -0.225 2.536", "H 1.970 -1.805 0.971", "H 2.190 1.501 1.278", "H -0.751 -1.948 -0.721", "H 2.021 -0.458 -1.821", "H -0.277 2.066 -1.162", "H 1.071 1.837 -0.062", "H 3.257 0.439 -2.072", "H -0.019 3.225 -0.080", "H -0.405 0.242 -1.486", "H -1.860 0.686 -1.249"], "intermediate 1": ["B -2.171 0.460 -1.486", "Si -0.365 0.403 -2.419", "Si 1.254 -0.581 -1.001", "O 0.655 -1.061 0.662", "O 1.482 1.091 -0.311", "O 2.418 1.181 0.834", "O -1.052 0.543 1.694", "O 0.641 2.569 2.397", "O -0.416 -3.461 0.900", "H -2.404 -0.639 -0.968", "H -2.128 1.338 -0.609", "H -3.068 0.750 -2.287", "H -0.330 -0.469 -3.649", "H 0.095 1.735 -2.950", "H 2.734 -0.756 -1.183", "H 0.917 -2.037 -1.417", "H 0.252 -1.980 0.732", "H 0.012 -0.401 1.125", "H 3.162 1.672 0.446", "H -1.527 0.815 0.880", "H -0.539 1.340 1.984", "H 0.892 2.548 3.333", "H 1.391 2.142 1.917", "H -1.270 -3.407 1.361", "H -0.636 -3.794 0.015"], "saddle 2": ["B -2.168 0.544 -1.453", "Si -0.350 0.586 -2.353", "Si 1.170 -0.678 -0.954", "O 0.597 -1.117 0.708", "O 1.461 0.959 -0.447", "O 2.454 1.204 0.849", "O -1.036 0.548 1.706", "O 0.642 2.602 2.250", "O -0.584 -3.437 1.025", "H -2.381 -0.579 -0.983", "H -2.167 1.393 -0.549", "H -3.048 0.839 -2.270", "H -0.244 -0.208 -3.633", "H 0.115 1.948 -2.785", "H 2.599 -1.092 -1.112", "H 0.540 -1.982 -1.479", "H 0.161 -2.022 0.803", "H -0.031 -0.424 1.164", "H 3.127 1.745 0.404", "H -1.536 0.806 0.902", "H -0.509 1.352 1.956", "H 0.918 2.653 3.178", "H 1.391 2.148 1.776", "H -1.176 -3.621 0.278", "H 0.054 -4.169 1.019"], "the products' complex": ["B 1.688 1.425 1.885", "Si 2.422 0.909 0.110", "Si 1.085 -1.257 -1.644", "O 0.556 -2.381 -0.571", "O 1.278 0.224 -0.964", "O -2.851 -0.543 -1.812", "O -1.266 1.445 -0.770", "O -1.408 0.414 1.840", "O -1.891 -1.929 0.410", "H 0.846 2.317 1.757", "H 2.634 1.828 2.573", "H 1.195 0.426 2.427", "H 3.523 -0.118 0.140", "H 3.022 2.024 -0.700", "H 0.111 -1.083 -2.746", "H 2.385 -1.762 -2.143", "H -0.356 -2.252 -0.180", "H -0.352 1.122 -0.919", "H -2.422 -0.893 -2.608", "H -1.430 1.209 0.170", "H -2.285 0.222 -1.535", "H -0.472 0.592 2.083", "H -1.937 0.754 2.578", "H -1.753 -1.159 1.005", "H -2.321 -1.535 -0.386"], "saddle 3": ["B -0.275 2.188 1.077", "Si 0.912 0.575 1.405", "Si 0.327 -1.582 0.611", "O -1.193 -1.594 1.591", "O 3.118 -1.347 -0.349", "O 1.755 -1.616 -0.776", "O -1.139 0.991 -1.727", "O -2.802 -0.470 -0.286", "O 0.898 -0.035 -2.549", "H 0.075 3.091 1.844", "H -0.113 2.609 -0.080", "H -1.459 1.900 1.267", "H 2.334 0.835 0.947", "H 1.131 0.310 2.873", "H -0.404 -1.888 -0.660", "H 0.972 -2.756 1.272", "H -1.558 -2.481 1.732", "H 3.026 -0.502 0.142", "H -2.285 -0.869 0.469", "H -0.153 0.459 -2.125", "H -1.769 0.373 -1.232", "H -3.418 0.153 0.128", "H -0.834 1.636 -1.037", "H 1.324 -0.666 -1.827", "H 1.530 0.685 -2.708"], "intermediate 2": ["B -2.139 0.121 1.080", "Si -1.005 -1.554 1.265", "Si 1.327 -1.300 0.923", "O 2.098 0.118 0.219", "O 2.204 -1.754 -1.748", "O 1.021 -1.805 -0.870", "O 0.832 1.621 -1.399", "O -0.723 2.948 0.169", "O -0.640 -0.280 -2.240", "H -1.618 1.038 1.732", "H -3.273 -0.093 1.525", "H -2.225 0.443 -0.111", "H -1.536 -2.699 0.438", "H -1.030 -2.129 2.661", "H 1.555 -0.706 2.347", "H 2.272 -2.451 1.106", "H 2.553 0.658 0.882", "H 2.605 -0.904 -1.481", "H -1.204 2.210 0.611", "H 0.207 0.924 -1.842", "H 1.389 1.048 -0.740", "H -1.406 3.448 -0.305", "H 0.225 2.202 -0.815", "H -0.070 -0.943 -1.741", "H -1.420 -0.160 -1.666"], "saddle 4": ["B -2.490 -2.024 1.512", "Si -0.499 -2.224 1.818", "Si 0.958 -0.450 1.261", "O 1.697 -0.398 -0.371", "O -1.292 0.170 -0.473", "O -0.399 0.686 0.561", "O 0.494 0.020 -2.413", "O 0.204 3.134 -0.355", "O 0.945 2.578 -2.892", "H -3.089 -3.039 1.885", "H -2.889 -1.037 2.142", "H -2.728 -1.863 0.303", "H -0.127 -2.460 3.262", "H 0.136 -3.416 1.143", "H 2.275 -1.110 1.742", "H 1.105 0.754 2.150", "H 2.495 -0.940 -0.469", "H -1.788 -0.557 -0.022", "H 0.682 0.973 -2.679", "H 0.739 2.871 -1.963", "H 1.165 -0.196 -1.409", "H 0.900 3.488 0.219", "H -0.382 0.043 -1.948", "H 0.001 2.228 0.014", "H 1.888 2.768 -3.018"]}, "run_times": ["search by a learned potential (OrbMol-v2) plus a model of solvation (25 atoms): 722 s on 32 vCPUs (AMD EPYC).", "convergence of saddles, with the descents to their ends, by B3LYP-D4 in C-PCM water, in PySCF, 6 runs (25 atoms): 416 to 1,241 s each on 8 vCPUs (AMD EPYC).", "relaxation of the lowest candidates by B3LYP-D4 in C-PCM water, in PySCF, 5 runs (25 atoms): 80 to 661 s each on 8 vCPUs (AMD EPYC).", "vibrations by B3LYP-D4 in C-PCM water, in PySCF, 8 runs (25 atoms): 465 to 643 s each on 16 vCPUs (AMD EPYC).", "def2-TZVPD single points in PySCF, in four functionals in SMD water, and in ωB97M-V also in C-PCM and a vacuum, 15 runs (3 to 25 atoms): 18 to 896 s each on 4 vCPUs (AMD EPYC, Intel Xeon).", "search by a learned potential (OrbMol-v2) plus a model of solvation, 3 runs (12 to 13 atoms): 80 to 121 s each on 16 vCPUs (AMD EPYC).", "relaxation of the lowest candidates by B3LYP-D4 in C-PCM water, in PySCF, 5 runs (3 to 13 atoms): 17 to 191 s each on 4 vCPUs (AMD EPYC, Intel Xeon).", "vibrations by B3LYP-D4 in C-PCM water, in PySCF, 5 runs (3 to 13 atoms): 7 to 237 s each on 4 vCPUs (AMD EPYC, Intel Xeon).", "search by a learned potential (OrbMol-v2) plus a model of solvation, 2 runs (3 to 4 atoms): 10 to 60 s each on 4 vCPUs (AMD EPYC)."]}